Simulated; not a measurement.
{"formula": "CoTe", "space_group": "P6_3/mmc", "property": "magnetic ground state among collinear orders", "method": {"name": "r²SCAN", "program": "dft", "known_error": "On metals of V to Ni other than oxides and halides in our tests, it told rightly whether a magnet has a net moment or is an antiferromagnet in 82 of 96, made strong magnets' net moments 14% too large on average, and gave moments to 13 of 22 that have no magnetic order. Its competing phases and elements may have used one too. Put on one zero, their energies agreed within 0.13 meV per atom in nine of ten, but about one magnetic run in fifty ended in another state."}, "notes": ["The moments are spins alone, and a site's is that within a sphere whose radius is about 0.4 of its atom's shortest bond.", "The values with spin–orbit coupling rest on a further run, with no atom moved and the spins started along c. All the others leave it out.", "r²SCAN can give a metal moments that are too large, or that the real one lacks, and can choose the wrong order.", "r²SCAN puts the magnetic metals Cr, Fe and Co too low in energy beside many of their compounds, so this crystal's energy above the hull may be too high."], "caution": "Some of these results are doubtful; see the notes after them.", "structure": {"cell": {"a": 4.019, "c": 5.336}, "sites": [["Co", "2a", 0, 0, 0], ["Te", "2c", "1/3", "2/3", 0.25]], "relaxed_in": "r²SCAN", "starting_structure": "a calculated one from the Materials Project"}, "values": {"magnetic_order": "antiferromagnetic", "kind_of_order_is_decided_in_this_method": true, "net_moment_μB_per_formula_unit": 0.0, "site_moments_μB": {"Co": [1.53, -1.53]}, "with_spin_orbit": {"sizes_of_spin_moments_μB": {"Co": 1.53}}, "without_it_on_the_same_k_points": {"sizes_of_spin_moments_μB": {"Co": 1.53}}, "list_of_orders": [{"order": "parallel spins", "energy_meV_per_magnetic_atom": 0}, {"order": "the ground state's order (spins opposed in all of the Co–Co pairs at 2.61 Å and 2/3 at 4.09 Å)", "energy_meV_per_magnetic_atom": 9.6}, {"order": "spins opposed in half of the Co–Co pairs at 2.61 Å and 2/3 at 4.09 Å", "energy_meV_per_magnetic_atom": 35}, {"order": "spins opposed in none of the Co–Co pairs at 2.61 Å and 2/3 at 4.09 Å", "energy_meV_per_magnetic_atom": 88}]}, "ground_state": {"method": "r²SCAN", "program": "dft", "energy_above_hull_meV_per_atom": 86}, "notes_on_the_results": {"notes": ["By their coarse meshes of k-points, the list's energies can be several meV off.", "Spins are opposed in all of the Co–Co pairs at 2.67 Å. The spins form alternating (102) layers, 2.1 Å apart.", "This is the lowest state found from 12 collinear starts. The list's distances and energies, per Co, are from rougher runs with fewer k-points, on the structure relaxed from parallel spins. With the two compared states relaxed and with the full k-points, this state lies 9.5 meV per Co below parallel spins. The list leaves out further states, from +102 up.", "By our own fit to the orders' energies, the couplings compete. So a non-collinear order, which this search leaves out, may be lower on the undistorted crystal, although this order's distortion can make up for that.", "In its magnetic order, a distortion strains the crystal by up to 1.2% and shifts atoms by up to 0.04 Å, which is averaged out in the structure that is given."]}}